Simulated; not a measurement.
{"formula": "ScFe6Sn6", "space_group": "P6/mmm", "property": "surface energy and work function", "of": {"face": "(1 0 -1 1)", "termination": "2 Sn, with 3 Fe at 0.33 Å beneath it as cut"}, "method": {"name": "r²SCAN on a slab", "program": "dft", "known_error": "In our r²SCAN tests on four faces of Fe and Ni, work functions were 0.25 to 1.0 eV too low, and Fe's mean surface energy matched measurement; other magnets' are untested."}, "notes": ["The slab was started in the crystal's magnetic order, and no other was tried at the face.", "The surface stress is rough: in our test on one face of a metal, it went from 0.8 to 1.9 N/m with the mesh and the thickness.", "The moments are sizes, for each element's outermost atoms, however deep those lie. Each is within a sphere whose radius is about 0.4 of its atom's shortest bond, so a change in that bond at the face changes the value by that alone.", "The cut breaks 18.5 Fe–Sn (2.69 to 2.79 Å), 18.5 Sn–Sn (3.01 to 3.44 Å), 7.4 Fe–Fe (2.68 Å), 7.4 Sc–Fe (3.47 Å) and 3.7 Sc–Sn (3.10 Å) bonds per nm², for the two new faces together.", "The slab is bare and stoichiometric. A learned potential (PET-OMat) chose its cut and starting positions, from which r²SCAN relaxed it. A reconstruction may have been missed, and no other thickness was tried.", "The values leave out spin–orbit coupling.", "The remaining notes are on the crystal's structure and ground state.", "r²SCAN puts the magnetic metals Cr, Fe and Co too low in energy beside many of their compounds, so one that has been made can seem unstable, most of all where that element is among its competing phases. r²SCAN puts grey tin, the reference for Sn, about 0.1 eV per atom too far below white tin, the metal (against the real difference in Mehl et al., arXiv:2010.07168). So a metal's formation energy can be about 0.1 eV too high for each Sn atom, as our fit to measured intermetallics also finds, with a wide scatter. That changes its energy above the hull only where elemental Sn is a competing phase.", "r²SCAN can give a metal moments that are too large, or that the real one lacks, and can choose the wrong order."], "values": {"surface_energy_J_per_m2": 1.07, "work_function_eV": 4.41, "tensile_surface_stress_averaged_over_directions_N_per_m": 2.1, "outer_atoms_move_out_from_slab_middle_A": {"Sn": 0.12}, "moment_within_spheres_of_topmost_atoms_μB": {"Fe": 2.88}, "their_moment_within_spheres_in_the_crystal_μB": {"Fe": 2.7}}, "structure": {"cell": {"a": 5.367, "c": 8.91}, "sites": [["Sc", "1a", 0, 0, 0], ["Fe", "6i", 0.5, 0, 0.2467], ["Sn", "2c", "1/3", "2/3", 0], ["Sn", "2d", "1/3", "2/3", 0.5], ["Sn", "2e", 0, 0, 0.3311]], "relaxed_in": "r²SCAN", "starting_structure": "a calculated one from the Materials Project", "slab": {"atoms": 39, "thickness_A": 12.4, "surface_cell": {"a": 5.37, "b": 10.4, "gamma": 75.0}}}, "ground_state": {"method": "r²SCAN", "program": "dft", "energy_above_hull_meV_per_atom": 51, "magnetic_order": "antiferromagnetic"}, "run_times": {"this_property": ["The learned potential PET-OMat, first guess at the structure, which DFT may not use (13 atoms): 14 s on 4 vCPUs (AMD EPYC).", "The learned potential PET-OMat, screening and relaxations of candidate slabs, 3 runs (at most 96 atoms): from 53 s (1 face) to 2.9 min (12 faces) on 16 vCPUs, summing to 4.7 min.", "r²SCAN relaxation in a fixed cell (26 atoms, 49 k-points, spin-polarised, cell with vacuum, 4 steps): 5 s on one H100 GPU.", "r²SCAN relaxation in a fixed cell (52 atoms, 28 k-points, spin-polarised, cell with vacuum, 5 steps): 3.0 min on 16 vCPUs (AMD EPYC).", "r²SCAN single point (26 atoms, 121 k-points, spin-polarised, cell with vacuum): 1.8 min on 4 vCPUs (Intel Xeon 6975P-C).", "r²SCAN single point, 4 runs (spin-polarised): from 22 s (13 atoms, 968 k-points) to 4.4 min (13 atoms, 1,056 k-points) on 16 vCPUs, summing to 10 min.", "r²SCAN single point (13 atoms, 1,078 k-points, spin-polarised): 7 s on one H100 GPU.", "r²SCAN relaxation in a fixed cell, 2 runs (39 atoms, spin-polarised, cell with vacuum, 5 steps): 2.7 min (35 k-points) and 3.7 min (28 k-points) on 16 vCPUs (AMD EPYC).", "r²SCAN single point, 2 runs (39 atoms, spin-polarised, cell with vacuum): 3.1 min (77 k-points) and 5.0 min (66 k-points) on 16 vCPUs (AMD EPYC).", "Together these used 8.8 vCPU-hours and 13 s of an H100.", "These runs were for 4 cuts of its faces together."]}}